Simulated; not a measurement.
{"formula": "MnAl2I2Br6", "space_group": "C2/m", "property": "band gap", "method": {"name": "HSE06, without phonons or spin–orbit coupling, but for the values that name the coupling", "program": "dft"}, "notes": ["Whether the gap is direct is judged in the zone of the magnetic cell, which is twice as large as the crystal's primitive cell and folds its bands.", "Excitations within a partly filled d shell can absorb light far below this gap.", "That is with the moments along c, and is only an estimate, since a magnet's band edges may be other states in the two methods.", "The remaining notes are on the crystal's structure and ground state.", "r²SCAN+U+rVV10 can choose the wrong magnetic order, or give one to a crystal that really has none."], "caution": "The crystal's structure or ground state is in some doubt; see the notes after the results.", "structure": {"cell": {"a": 12.808, "b": 9.107, "c": 6.289, "beta": 93.19}, "sites": [["Mn", "2a", 0, 0, 0], ["Al", "4i", 0.1889, 0, 0.63], ["I", "4i", 0.3767, 0, 0.7505], ["Br", "4i", 0.1801, 0, 0.2591], ["Br", "8j", 0.0949, 0.1986, 0.7595]], "relaxed_in": "r²SCAN+U+rVV10 (U = 1.7 eV on Mn)", "starting_structure": "a calculated one from the Open Quantum Materials Database"}, "values": {"band_gap_eV": 4.37, "gap_type": "direct", "least_direct_gap_eV": 4.37, "band_gap_with_spin_orbit_eV": 4.18, "sizes_of_the_largest_moments_within_atomic_spheres_μB": {"Mn": 4.57}}, "ground_state": {"method": "r²SCAN+U+rVV10", "program": "dft", "energy_above_hull_meV_per_atom": 9, "band_gap_eV": 3.72, "band_gap_with_spin_orbit_eV": 3.53, "magnetic_order": "antiferromagnetic", "kind_of_order_is_decided_in_this_method": false}, "notes_on_the_results": {"notes": ["The gap with spin–orbit coupling is HSE06's, less the 0.19 eV that the coupling takes from the gap in r²SCAN+U+rVV10 on this structure.", "The remaining notes are on the crystal's structure and ground state.", "The magnetic order is undecided, since the lowest states are too close to rank with confidence.", "The gap depends on the order: in r²SCAN+U+rVV10 and on the same k-points, another state, with a net moment of 5.0 μB per formula unit, has a gap that is 0.16 eV narrower."], "on_the_method": {"known_error": "We have no test on such salts of divalent manganese, and in our tests on ten ionic halides without moments, to which it gave 4 to 6 eV, HSE06 was 1.1 to 2.6 eV narrower than the measured band gap."}}, "run_times": {"this_property": ["HSE06 single point with band energies (22 atoms, 2×2×2 k-mesh, bands at 2 k-points, spin-polarised): 38 s on 32 vCPUs (Intel Xeon)."]}}